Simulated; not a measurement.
{"formula": "CaAgVO4", "space_group": "Pnma", "property": "elastic stiffness", "method": {"name": "r²SCAN, from the stresses under strains of about 1% with the atoms relaxed, at 0 K", "program": "dft", "known_error": "In our tests of r²SCAN on semiconductors and insulators without moments, the bulk modulus was typically 6% from the measured one (167 crystals), and the shear modulus 4%, mostly too high (57)."}, "notes": ["The constants are the independent ones, in Voigt's notation, with x along a and y in the plane of a and b.", "The first three moduli are a polycrystal's, as Hill's means of Reuss's and Voigt's bounds, and they give the sound speeds and the Debye temperature. The hydrostatic bulk modulus is a single crystal's, in the limit of zero pressure. The minimum conductivity is Cahill's estimate of what vibrations alone would carry in the same solid fully disordered, at high temperature, and isn't the crystal's.", "An elastically stable crystal can still have unstable vibrations.", "The remaining notes are on the crystal's structure and ground state.", "r²SCAN puts Cu's and Ag's filled d levels too high, so such a compound's gap is typically 0.8 to 1.5 eV too narrow, and can close."], "structure": {"cell": {"a": 7.035, "b": 5.896, "c": 9.346}, "sites": [["Ag", "4c", 0.2166, 0.25, 0.062], ["Ca", "4c", 0.4988, 0.25, 0.7651], ["V", "4c", 0.2417, 0.25, 0.3967], ["O", "4c", 0.0316, 0.25, 0.4844], ["O", "4c", 0.4191, 0.25, 0.5207], ["O", "8d", 0.2434, 0.509, 0.79]], "relaxed_in": "r²SCAN", "starting_structure": "a calculated one from the Materials Cloud three-dimensional crystals database, as copied in the data set Massive Atomic Diversity"}, "values": {"bulk_modulus_GPa": 59.7, "shear_modulus_GPa": 33.3, "young_modulus_GPa": 84.2, "poisson_ratio": 0.26, "elastically_stable": true, "elastic_constants_GPa": {"C11": 93.2, "C12": 18.4, "C13": 49.3, "C22": 115, "C23": 34.4, "C33": 142, "C44": 20.3, "C55": 30.6, "C66": 41.2}, "density_g_per_cm3": 4.5, "hydrostatic_bulk_modulus_GPa": 57.8, "bulk_modulus_bounds_GPa": [57.8, 61.6], "shear_modulus_bounds_GPa": [31.6, 35.0], "universal_anisotropy_index": 0.6, "bulk_over_shear_modulus": 1.79, "young_moduli_along_x_y_z_GPa": [75.7, 106, 111], "linear_compressibilities_along_x_y_z_per_TPa": [8.02, 6.64, 2.65], "longitudinal_sound_speed_km_per_s": 4.81, "transverse_sound_speed_km_per_s": 2.72, "mean_sound_speed_km_per_s": 3.02, "debye_temperature_K": 375, "minimum_lattice_thermal_conductivity_W_per_m_K": 0.99}, "ground_state": {"method": "r²SCAN", "program": "dft", "energy_above_hull_meV_per_atom": 0, "magnetic_order": "none"}, "run_times": {"this_property": ["r²SCAN relaxation in a fixed cell for the elastic constants, 7 runs (28 atoms, 48 k-points): from 12 s (1 step) to 31 s (5 steps) on 16 vCPUs (AMD EPYC), summing to 3.0 min."]}}